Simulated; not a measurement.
{"title": "A matched pair for the selective deposition of Mo: Mo(CO)₆, with Hhfac as the inhibitor, on TiN(100) and on SiO₂", "precursor": "Mo(CO)₆ [hexacarbonylmolybdenum]", "inhibitor": "Hhfac [hexafluoroacetylacetone (enol)]", "co-reactant": "H₂ [hydrogen]", "series": ["Selective deposition: each precursor, after Hhfac [hexafluoroacetylacetone (enol)], on two surfaces. The first is bare TiN(100), and the second is amorphous SiO₂ with 4.1 OH per nm²", "Selective deposition: Mo(CO)₆ [hexacarbonylmolybdenum], after each inhibitor, on two surfaces. The first is bare TiN(100), and the second is amorphous SiO₂ with 4.1 OH per nm²"], "method": "Plane-wave PAW DFT, on periodic slabs. Learned potentials quenched any glass and proposed the poses and paths, and r²SCAN+rVV10 refined the lowest, so it gives the structures, bond lengths and charges. The other functionals' energies are single points on those structures, with hybrids only where the slab has a gap. A lower pose or path may exist, and only a few sorts of first reaction were searched. On a layer those were up to three sorts at what is left of the surface, and one attack on the inhibitor.", "known_errors": "Such calculations failed our test of whether they predict a measured selectivity. A kinetic rule, which we fixed beforehand, turned their energies into a call of growth on one surface, on the other, or with no selectivity. It was right for 22 of 50 published cases (44%), where always saying “no selectivity” is right for 25. Of the 25 selective cases it got 6 and had 3 backwards, and it called 9 of the other 25 selective. Where all the functionals agreed it was right for 19 of 38. On 24 further cases it got 11, as does that same guess. This tests the slabs, the energies and that rule together, and says nothing of any one energy's accuracy. The simpler comparisons of rates that are given here weren't tested themselves, and neither they nor the methods' agreement should be read as a forecast of whether or where a film grows. Each surface is one small, ideal patch, which is taken to stay as it is. A rate is that of the most reactive site that was found, however scarce, so a face with few such sites can seem as reactive as one with many. Steps, grain boundaries, dirt, later reactions, the precursor's decomposition in the gas and the growth of nuclei are left out, so a ratio of first steps' rates isn't a film's selectivity. This method's transition states missed our check against measurements: r²SCAN+rVV10 put 18 of 19, mostly of small molecules on silicon and metals, lower against the gas than experiments do, and was off by 0.38 eV on average (76% of their mean size, or 3.7 decades in a rate at 250 °C), and rev-vdW-DF2 by 0.30 eV (59%). A second check judged r²SCAN+rVV10's mean errors by pass marks that we fixed beforehand. Its measurements are mostly of small molecules, and its desorptions mostly of weakly bound ones, near 200 K. The 55 free-energy barriers to desorption from metals were 22% off, mostly too high, which passes, but is no better than guessing one value for all (rev-vdW-DF2 was 30% off, mostly too low, and misses). Without Au and Ag r²SCAN+rVV10's error is 32%, which would miss. The 31 on bare oxides and graphite were 18% off, which passes (rev-vdW-DF2 was 29% off, and misses). The 20 prefactors of desorption were 1.5 decades off, mostly too high, which only just passes, but is no better than guessing one value for all. The 16 free-energy barriers to a first reaction on metals were 26% off, mostly too low, which misses (rev-vdW-DF2 was 26% off, mostly too low, and misses). The 14 free-energy barriers to a layer's decomposition on metals were 51% off, mostly too high, which misses, and is no better than guessing one value for all (rev-vdW-DF2 was 50% off, and misses). The worst was four times too high, in a perfect layer that left its fragments no free site, and 3 more layers gave no value. The 10 chances that a precursor reacts at a collision were 4.2 decades off, too high in 8, which misses, and is no better than guessing one value for all (rev-vdW-DF2 was 4.0 decades off, too high in 8, and misses). About half of those references are our estimates from the dose that saturates a face, whereas the calculation is for its best site. The 12 chances that H₂ or CH₄ reacts at a collision with a metal were 1.6 decades off, too high in 12, which passes (rev-vdW-DF2 was 1.0 decades off, too high in 10, and passes). The 43 full layers' densities were 27% off, which misses. On metals the outcome was right for 42 of 43 molecules that react on heating, and 18 of 27 that leave whole, which misses. Another 5 of its slowest cases hadn't ended. No rate was checked for a precursor of Mo, Ru or Hf, on a native oxide, or for any precursor on a layer. The SiO₂ slab isn't in its lowest form. The values here count from the slab as it was prepared, unless they say otherwise.", "definitions": "Energies are electronic ones, in eV, with no zero-point term. A binding energy, a top and a reaction energy count from the surface and the molecule apart, and are negative where they lie lower. A reaction's top is its highest saddle, or what stands in for one, and its products may lie higher still. Its barrier is that top above the whole molecule's bound state, as it's given. No barrier was searched between that state and the gas or a path's start, so the desorption barrier is taken as the binding's size. A reaction's values are those of the site where its path was followed, and its product may lie lower at another. A table of the fastest reaction's rates takes each method's own fastest at each temperature. But on a layer each reaction's way in from the gas was followed too, and gives the top where it's the harder step. A layer's loss counts from the intact layer, with any co-reactant apart. It's that of one of the better-held molecules, so a weaker one may go sooner, and the last ones later. A method that has no value for it is given r²SCAN+rVV10's in the fates. Those and the uptakes are a freshly dosed layer's, before any co-reactant. A star marks what is bound to the surface, and ·H a molecule or ligand that has taken up a hydrogen.", "rates": {"about": "Rates are by transition-state theory, from each named method's energies on r²SCAN+rVV10's structures, with a value for each temperature. The spread is the range of the methods' logarithms. rev-vdW-DF2 and optB88-vdW are close kin, so their agreement shows little. Gases are ideal, with their translation, rigid rotation, symmetry number and spin. Calculated vibrations are r²SCAN+rVV10's harmonic ones, of the whole molecule and of the surface's light atoms that it engages. A small imaginary one counts as real, and any under 50 cm⁻¹ is raised to that. Estimated vibrations come from a rule of ours, which turns a gas's rigid motions into soft vibrations and is fitted to calculated ones, so their prefactors are only typical ones. On 919 calculated states, most of them outside that fit, it misses the free energy's thermal part by 12% on average (about 13-fold in a rate at 280 °C), and by far more with bulky ligands, so it's shifted to match a like calculated state where there is one. For a bulky precursor that is bonded or reacting on an insulator's layer, that shift instead comes from fits of ours to how tightly its structure is held, made on about 4,000 calculated states. With each face left out in turn, they miss those states' thermal part by 5% on average (about threefold in a rate at 250 °C). They're less sure in the most crowded states, and at a top that is no saddle. On a conductor's layer the same fits are used, and are less sure, since they were made on insulators. They're corrected there by half of their mean miss on the clean face, for that precursor or else for others. Every site is taken to cover 0.2 nm², to match the calculated one, to ignore its neighbours and to trap each molecule that strikes it while it's empty. Desorption follows from that by detailed balance. “At once” marks a constant over kT/h, about 10¹³ s⁻¹, where this theory fails and no spread is given. A reaction's rate is how fast an unreacted site is converted for good, if that were its only reaction. A product can fall back until its by-product leaves, or until a further step uses it up, which is assumed to take a second. Only the time that a site spends unreacted is counted, so a rate can exceed that step's. A layer's group that leaves as a molecule counts as lost only once it's in the gas. An H atom that splits off an arriving molecule on a metal is assumed not to return. The rate includes the wait for a molecule, so it can't exceed the collisions, and methods that all reach that limit may still differ on the barrier. Tunnelling, other conformers and a weakly bound molecule's free gliding are left out, so the spread isn't the whole error. These are single steps on an ideal face, and not rates of growth.", "celsius": [150, 250, 350], "pressures_Pa": {"precursor": 10, "inhibitor": 100, "co-reactant": 100}}, "surfaces": {"TiN(100)": {"is": "bare TiN(100)", "work_function_eV": {"r²SCAN+rVV10": 2.79}}, "SiO₂": {"is": "amorphous SiO₂ with 4.1 OH per nm²", "note": "This is one patch of 1.5 nm² of one glass, whose sites differ from each other and from other patches'. It has strained small rings, and hollows about 5 Å deep.", "slab's_band_edges_from_the_vacuum_eV": {"r²SCAN+rVV10": {"highest_filled": -8.15, "lowest_empty": -1.93}, "HSE06-D3(BJ)": {"highest_filled": -9.09, "lowest_empty": -1.75}}}}, "precursor_on_the_clean_surfaces": {"TiN(100)": {"whole_molecule": {"held_by": "2 bonds between its C and the face's Ti and 4 bonds between its O and the face's Ti", "shortest_distances_Å": {"its C to the face's Ti": 2.12, "its O to the face's Ti": 2.11}, "its_most_stretched_bond": "Mo–C, by 9%", "bader_charge_of_the_bound_molecule_e": -1.31, "binding_energy_eV": {"r²SCAN+rVV10": -1.66, "rev-vdW-DF2": -1.1, "optB88-vdW": -1.33, "spread": "0.56 eV (34%)"}, "vibrations": "calculated", "desorption": {"log10_prefactor_per_second_at_250_C": 19.5, "log10_rate_constant_per_second": {"r²SCAN+rVV10": [0.3, 4.0, 6.5], "rev-vdW-DF2": [7.0, 9.4, 11.0], "optB88-vdW": [4.2, 7.2, 9.1], "spread": [6.7, 5.4, 4.5]}}}, "fastest_reaction_by_r²SCAN+rVV10_at_250_C": {"equation": "Mo(CO)₆ → Mo(CO)₅* + CO* (one of its paths)", "doubts": ["Some of these results are doubtful; see the notes after them."], "sort": "scission of its Mo–CO bond", "lengths_at_its_top_Å": {"Mo–C, parting": 2.5}, "bader_charge_of_the_gas's_atoms_at_its_end_e": -1.59, "reaction_energy_eV": {"r²SCAN+rVV10": -2.49, "rev-vdW-DF2": -1.81, "optB88-vdW": -2.11, "spread": "0.68 eV (27%)"}, "vibrations": "calculated", "log10_prefactor_per_second_at_250_C": 13.7, "notes_on_the_results": {"doubts": ["Its saddle is DFT's version of a proposed path's top, and wasn't joined to the reactants and the product, so a higher one may lie on the way.", "Its reaction energy is that of a lower form of the product, to which no way was calculated."]}}, "other_reactions": [{"equation": "Mo(CO)₆ → MoC₆O₆*, with new covalent bonds", "no_result": "DFT followed it, but its top, its product or its rate was unsound, so its values are left out. As calculated it wasn't clearly faster than those that are given, though it might be."}, {"equation": "Mo(CO)₆ → Mo(CO)₅* + CO* (one of its paths)", "doubts": ["Some of these results are doubtful; see the notes after them."], "r²SCAN+rVV10": {"reaction_energy_eV": -2.49}, "notes_on_the_results": {"doubts": ["Its saddle is very loose, or another motion's.", "Its reaction energy is that of a lower form of the product, to which no way was calculated."]}}]}, "SiO₂": {"cell": "1.45 nm², 101 atoms before the gas, 1×1 k-points and 540 eV", "whole_molecule": {"held_by": "2 hydrogen bonds between its O and the face's H", "shortest_distances_Å": {"its O to the face's H": 1.9}, "bader_charge_of_the_bound_molecule_e": 0.0, "binding_energy_eV": {"r²SCAN+rVV10": -0.76, "rev-vdW-DF2": -0.64, "optB88-vdW": -0.95, "HSE06-D3(BJ)": -0.89, "ωB97M-V": -0.78, "spread": "0.31 eV (41%)"}, "vibrations": "calculated", "desorption": {"log10_prefactor_per_second_at_250_C": 17.6, "log10_rate_constant_per_second": {"r²SCAN+rVV10": [9.9, 11.4, 12.3], "rev-vdW-DF2": [11.3, 12.5, "at once"], "optB88-vdW": [7.5, 9.5, 10.8], "HSE06-D3(BJ)": [8.3, 10.1, 11.3], "ωB97M-V": [9.6, 11.1, 12.2], "spread": [3.8, 3.0, null]}}}, "fastest_reaction_by_r²SCAN+rVV10_at_250_C": {"equation": "Mo(CO)₆ → Mo(CO)₅* + CO", "sort": "loss of its CO to the gas", "lengths_at_its_top_Å": {"Mo–C, parting": 3.02, "Mo–O, forming": 2.88}, "reaction_energy_with_the_by_product_in_the_gas_eV": {"r²SCAN+rVV10": 0.25, "rev-vdW-DF2": 0.41, "optB88-vdW": 0.06, "HSE06-D3(BJ)": 0.16, "ωB97M-V": 0.05, "spread": "0.36 eV (144%)"}, "desorption_barrier_of_the_by_product_eV": {"r²SCAN+rVV10": 0.11, "rev-vdW-DF2": 0.09, "optB88-vdW": 0.14, "HSE06-D3(BJ)": 0.12, "ωB97M-V": 0.11, "spread": "0.05 eV (45%)"}, "vibrations": "calculated", "log10_prefactor_per_second_at_250_C": 13.3}}}, "inhibitor_on_the_clean_surfaces": {"TiN(100)": {"whole_molecule": {"held_by": "2 bonds between its O and the face's Ti and 1 bond between its C and the face's Ti", "shortest_distances_Å": {"its O to the face's Ti": 2.01, "its C to the face's Ti": 2.32}, "its_most_stretched_bond": "C–O, by 12%", "bader_charge_of_the_bound_molecule_e": -1.39, "binding_energy_eV": {"r²SCAN+rVV10": -3.35, "rev-vdW-DF2": -2.72, "optB88-vdW": -3.03, "spread": "0.63 eV (19%)"}, "vibrations": "calculated", "desorption": {"log10_prefactor_per_second_at_250_C": 19.3, "log10_rate_constant_per_second": {"r²SCAN+rVV10": [-19.8, -12.3, -7.3], "rev-vdW-DF2": [-12.3, -6.2, -2.2], "optB88-vdW": [-16.1, -9.3, -4.7], "spread": [7.5, 6.1]}}}, "fastest_reaction_by_r²SCAN+rVV10_at_250_C": {"equation": "Hhfac → hfac* + H*, by O–H scission, with the H going to the face's N", "doubts": ["Some of these results are doubtful; see the notes after them."], "sort": "scission of its O–H bond at the face's N", "lengths_at_its_top_Å": {"O–H, parting": 1.22, "H–N, forming": 1.27}, "bader_charge_of_the_gas's_atoms_at_its_end_e": -1.34, "vibrations": "calculated", "log10_prefactor_per_second_at_250_C": 11.9, "notes_on_the_results": {"doubts": ["By r²SCAN+rVV10 at 250 °C its H could return within a second, so its rate holds only if that H is carried off."]}}}, "SiO₂": {"cell": "1.45 nm², 101 atoms before the gas, 1×1 k-points and 570 eV", "whole_molecule": {"held_by": "1 hydrogen bond between its O and the face's H", "shortest_distances_Å": {"its O to the face's H": 1.84}, "bader_charge_of_the_bound_molecule_e": 0.0, "binding_energy_eV": {"r²SCAN+rVV10": -0.92, "rev-vdW-DF2": -0.8, "optB88-vdW": -1.08, "HSE06-D3(BJ)": -0.84, "ωB97M-V": -0.91, "spread": "0.28 eV (30%)"}, "vibrations": "calculated", "desorption": {"log10_prefactor_per_second_at_250_C": 18.2, "log10_rate_constant_per_second": {"r²SCAN+rVV10": [8.7, 10.5, 11.8], "rev-vdW-DF2": [10.1, 11.7, 12.7], "optB88-vdW": [6.8, 9.0, 10.5], "HSE06-D3(BJ)": [9.7, 11.3, 12.4], "ωB97M-V": [8.8, 10.6, 11.8], "spread": [3.3, 2.7, 2.2]}}}, "fastest_reaction_by_r²SCAN+rVV10_at_250_C": {"equation": "OH* + Hhfac → hfac* + H₂O", "sort": "condensation of its O–H with the face's O–H group", "lengths_at_its_top_Å": {"O–H, parting": 1.34, "Si–O, parting": 1.76, "H–O, forming": 1.1, "Si–O, forming": 2.14}, "reaction_energy_with_the_by_product_in_the_gas_eV": {"r²SCAN+rVV10": 0.0, "rev-vdW-DF2": 0.1, "optB88-vdW": -0.19, "HSE06-D3(BJ)": 0.01, "ωB97M-V": -0.12, "spread": "0.29 eV"}, "desorption_barrier_of_the_by_product_eV": {"r²SCAN+rVV10": 0.39, "rev-vdW-DF2": 0.31, "optB88-vdW": 0.36, "HSE06-D3(BJ)": 0.31, "ωB97M-V": 0.35, "spread": "0.08 eV (21%)"}, "vibrations": "calculated", "log10_prefactor_per_second_at_250_C": 10.7}, "other_reactions": [{"equation": "Hhfac → hfac* + H*, by O–H scission, opening one of the face's Si–O bonds", "notes_on_the_results": {"doubts": ["At 250 °C its product mostly falls back."]}}]}}, "inhibitor_layers": {"TiN(100)": {"form": "a layer of C₅HO₂F₆ from Hhfac, held by O–Ti bonds (Hhfac → C₅HO₂F₆* + ½ H₂)", "doubts": ["Some of these results are doubtful; see the notes after them."], "molecules_in_the_cell": 5, "molecules_per_nm2": 2.8, "height_Å": 5.3, "bonds_to_the_face": {"O–Ti": {"for_each_molecule": 2.0, "mean_Å": 1.95}, "F–Ti": {"for_each_molecule": 0.2, "mean_Å": 2.37}}, "share_of_the_face_hidden_from_above": 0.97, "widest_opening_from_above_Å": 1.1, "widest_opening_with_one_missing_Å": 2.9, "energy_of_adding_the_first_eV": {"r²SCAN+rVV10": -3.36, "rev-vdW-DF2": -2.62, "optB88-vdW": -3.01, "spread": "0.74 eV (22%)"}, "loss_by_H₂": {"equation": "C₅HF₆O₂* + H₂ → Hhfac + H*", "doubts": ["Some of these results are doubtful; see the notes after them."], "reaction_energy_with_the_by_product_in_the_gas_eV": {"r²SCAN+rVV10": 2.77, "rev-vdW-DF2": 2.21, "optB88-vdW": 2.76, "spread": "0.56 eV (20%)"}, "vibrations": "calculated", "log10_rate_per_molecule_per_second": {"r²SCAN+rVV10": [-23.2, -16.7, -12.4], "rev-vdW-DF2": [-16.5, -11.6, -8.9], "optB88-vdW": [-23.0, -16.6, -12.3], "spread": [6.7, 3.5]}, "notes_on_the_results": {"doubts": ["Its saddle is DFT's version of a proposed path's top, and wasn't joined to the reactants and the product, so a higher one may lie on the way.", "The layer is crowded, in that its weakest molecule gains 1.2 eV less than a lone one in r²SCAN+rVV10. Any one molecule's loss can relieve that, so a fast loss may only thin the layer."]}}, "notes_on_the_results": {"doubts": ["The program warned of the cell with 6 molecules (density in vacuum)."]}}, "SiO₂": {"form": "a layer of C₅HO₂F₆ from Hhfac, held by O–Si bonds, in place of some of the face's OH (Hhfac + OH* → C₅HO₂F₆* + H₂O)", "molecules_in_the_cell": 4, "molecules_per_nm2": 2.8, "bonds_to_the_face": {"O–Si": {"for_each_molecule": 1.0, "mean_Å": 1.66}}, "hydrogen_bonds": {"the face's O–H to its O": {"for_each_molecule": 0.5, "mean_Å": 1.79}}, "share_of_the_face_hidden_from_above": 0.89, "widest_opening_from_above_Å": 2.5, "widest_opening_with_one_missing_Å": 3.8, "face's_protons_left_in_the_cell": {"O–H": 2}, "energy_of_adding_the_first_eV": {"r²SCAN+rVV10": 0.0, "rev-vdW-DF2": 0.1, "optB88-vdW": -0.19, "HSE06-D3(BJ)": 0.01, "ωB97M-V": -0.12, "spread": "0.29 eV"}, "notes_on_the_results": {"doubts": ["By r²SCAN+rVV10 this form wouldn't be taken up in 100 s at 100 Pa and then stay for a second, between 100 and 300 °C, so the layer may not form.", "At 200 °C, with the inhibitor at 100 Pa and what it gives off at 0.1 Pa, this layer's free energy is about 0.9 eV a cell above that of a layer of 1 molecule, by r²SCAN+rVV10 and a lone molecule's thermal terms. So it would fill only with more of the inhibitor, or less of that gas."]}}}, "precursor_on_a_full_layer": {"TiN(100)": {"cell": "1.78 nm², with 230 atoms in the slab and its layer, 2×2 k-points and a cutoff of 570 eV", "not_searched": ["The clean face's reaction Mo(CO)₆ → MoC₆O₆*, with new covalent bonds wasn't searched here."], "whole_molecule": {"held_by": "no bond or hydrogen bond, going by distances", "shortest_distances_Å": {"its O to an inhibitor's H": 2.47}, "height_of_its_Mo_above_the_undisturbed_layer's_highest_heavy_atom_Å": 2.8, "bader_charge_of_the_bound_molecule_e": 0.0, "binding_energy_eV": {"r²SCAN+rVV10": -0.46, "rev-vdW-DF2": -0.33, "optB88-vdW": -0.54, "spread": "0.21 eV (46%)"}, "vibrations": "estimated", "desorption": {"log10_rate_constant_per_second": {"r²SCAN+rVV10": [12.2, "at once", "at once"], "rev-vdW-DF2": ["at once", "at once", "at once"], "optB88-vdW": [11.3, 12.3, 13.0]}}}}, "SiO₂": "It wasn't calculated, since this layer isn't shown to stay at any of these temperatures, by any of the methods."}, "precursor_on_a_layer_with_one_molecule_missing": {"TiN(100)": {"cell": "1.78 nm², with 216 atoms in the slab and its layer, 2×2 k-points and a cutoff of 570 eV", "not_searched": ["The clean face's reaction Mo(CO)₆ → MoC₆O₆*, with new covalent bonds wasn't searched here."], "whole_molecule": {"held_by": "bonding of its O to the face's Ti", "shortest_distances_Å": {"its O to the face's Ti": 2.27}, "height_of_its_Mo_above_the_undisturbed_layer's_highest_heavy_atom_Å": -0.6, "bader_charge_of_the_bound_molecule_e": -0.01, "binding_energy_eV": {"r²SCAN+rVV10": -0.8, "rev-vdW-DF2": -0.11, "optB88-vdW": -0.63, "spread": "0.69 eV (86%)"}, "vibrations": "estimated", "desorption": {"log10_prefactor_per_second_at_250_C": 18.4, "log10_rate_constant_per_second": {"r²SCAN+rVV10": [9.9, 11.6, 12.6], "rev-vdW-DF2": ["at once", "at once", "at once"], "optB88-vdW": [11.9, "at once", "at once"]}}}, "fastest_reaction_by_r²SCAN+rVV10_at_250_C": {"equation": "Mo(CO)₆ → Mo(CO)₅* + CO*", "doubts": ["Some of these results are doubtful; see the notes after them."], "sort": "scission of its Mo–CO bond", "lengths_at_its_top_Å": {"Mo–C, parting": 2.7}, "reaction_energy_eV": {"r²SCAN+rVV10": -0.02, "rev-vdW-DF2": 0.59, "optB88-vdW": 0.08, "spread": "0.61 eV"}, "vibrations": "estimated", "log10_prefactor_per_second_at_250_C": 12.4, "notes_on_the_results": {"doubts": ["By r²SCAN+rVV10 at 250 °C its product mostly falls back, so its rate rests on the assumed further step, and would be higher if that is quicker, as when its parts move apart on the metal or one of them desorbs."]}}}, "SiO₂": "It wasn't calculated, since this layer isn't shown to stay at any of these temperatures, by any of the methods."}, "comparison": {"about": "These are calculated steps on ideal slabs, and no forecast of whether or where a film grows, even where the methods agree. A rule that we built on such steps called 22 of 50 published cases of selective deposition rightly (44%), where always saying “no selectivity” gets 25. What follows comes from the same states as the rates above. The precursor's uptake is how often an empty site gains it for at least a second. Where the bound molecule stays that long, every collision is assumed to count, less any that a calculated saddle before that state turns back. Otherwise it's the collisions times the chance of its likeliest reaction that leaves its central atom there. It has a range where a product can fall back or carry that atom off, or where the whole molecule, if it ignored its neighbours, would fill most sites but leaves within a second, as the further step that uses that state up takes a second or no time. Where r²SCAN+rVV10 has a by-product leave within that second, its calculated exit is the further step, and gives no range. By our own criterion the inhibitor stays where a lone molecule takes the layer's form within 100 s at 100 Pa, and then can't return to the gas within a second. A form that loses an H to a metal, or an acidic one to a bare metallic nitride's N or a metal's adsorbed O (whose hop to the metal is assumed), stays instead unless it's over 0.2 eV uphill in free energy, with that H adsorbed or gone as H₂ at 0.1 Pa, and always where we lack the H's energy. The layer is then taken to be complete, unless heat removes one of its molecules, or takes one over the top of a scission on a metal (other than a β hydrogen's), within a second, which may only thin it, and the precursor then has no rate. Nor has it where a form that wouldn't last crosses such a top, or loses one of two fragments other than H, sooner than it returns to the gas. Otherwise, where no form stays the surface is taken to be clean, though a few molecules may still break there, and where only another form does, whose layer wasn't calculated, the precursor has no rate. A layer is full by our own cut-off on what a further molecule gains, and a missing molecule's site is as it was before the inhibitor came. Further bonds, cross-links and reactions of a molecule's leftover ligands are left out, and only a few sorts of loss were searched. A form that has given off a by-product is assumed not to return, though on a hydroxylated oxide it might, by taking a neighbouring OH's proton.", "the_inhibitor's_fate": {"TiN(100)": {"note": "These leave out its decomposition, which has no calculated rate.", "r²SCAN+rVV10": ["stays unless it decomposes", "stays unless it decomposes", "stays unless it decomposes"], "rev-vdW-DF2": ["stays unless it decomposes", "stays unless it decomposes", "stays unless it decomposes"], "optB88-vdW": ["stays unless it decomposes", "stays unless it decomposes", "stays unless it decomposes"]}, "SiO₂": {"r²SCAN+rVV10": ["reacts too slowly to stay", "reacts too slowly to stay", "reacts too slowly to stay"], "rev-vdW-DF2": ["reacts too slowly to stay", "reacts too slowly to stay", "reacts too slowly to stay"], "optB88-vdW": ["reacts too slowly to stay", "reacts too slowly to stay", "reacts too slowly to stay"], "HSE06-D3(BJ)": ["reacts too slowly to stay", "reacts too slowly to stay", "reacts too slowly to stay"], "ωB97M-V": ["reacts too slowly to stay", "reacts too slowly to stay", "reacts too slowly to stay"]}}, "log10_of_the_precursor's_uptake_on_TiN(100)_over_that_on_SiO₂": {"without the inhibitor": {"r²SCAN+rVV10": [9.9, 8.8, 7.8], "rev-vdW-DF2": [11.5, "7.5 to 9.5", "3.9 to 7.8"], "optB88-vdW": [7.1, 6.4, "3.2 to 6.1"], "spread": [4.4, 3.1]}}, "at_250_C": {"the inhibitor": "By r²SCAN+rVV10, on TiN(100) the inhibitor stays unless it decomposes, and on SiO₂ it reacts too slowly to stay. On TiN(100) no rate is given for the layer's loss by heat. On SiO₂ the inhibitor would react in about 10^4.7 s, so a longer dose or a slightly lower barrier would leave some of it.", "without the inhibitor": "By r²SCAN+rVV10, on TiN(100) the precursor is taken up by reacting (Mo(CO)₆ → Mo(CO)₅* + CO* (one of its paths)), at about 10^4 s⁻¹. On TiN(100) part of that reaction's way has no calculated top, so the rate may be too high. On SiO₂ the precursor is taken up by reacting (Mo(CO)₆ → Mo(CO)₅* + CO), at about 10^-5 s⁻¹. Its calculated uptake is at least tenfold faster on TiN(100) by all 3 methods."}}, "run_times": {"about": "Measured hours of all the calculations that this pair draws on, most of which other records share. A card is a GPU.", "programs": ["dft", "dft", "PET-MAD-S 1.6.0", "simple-dftd3 1.7"], "r²SCAN+rVV10": {"core_hours": 3358.34}, "rev-vdW-DF2": {"core_hours": 161.46}, "optB88-vdW": {"core_hours": 169.53}, "HSE06-D3(BJ)": {"core_hours": 0.1, "card_hours": 0.11}, "ωB97M-V": {"core_hours": 0.26, "card_hours": 0.27}, "searches, and other runs": {"core_hours": 597.57, "card_hours": 0.25}}}